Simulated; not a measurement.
{"formula": "BaZn2As2", "space_group": "Pnma", "property": "point defect", "of": {"defect": "interstitial H"}, "method": {"name": "r²SCAN supercell at one k-point, searched from several starting structures in PBEsol, corrected for its size, and set against HSE06's band edges", "program": "VASP 6.6.1, with our DFT code for the band edges and the permittivity, and pydefect 0.10.1 for the correction", "known_error": "Hydrogen's levels were 0.07 eV from measured ones on average in eight semiconductors; formation energies were 0.5 eV off for Schottky and Frenkel pairs, nearly all in halides, and a like calculation of neutral oxygen vacancies was 0.8 eV off."}, "notes": ["H₂ is taken as no richer than at 1000 K and 1 bar, and all else is at 0 K.", "Only its likeliest places were calculated, so a lower one may have been missed. Only the nearest neighbours are listed, so longer bonds may be left out."], "caution": "Some of these results are doubtful; see the notes after them.", "values": {"host_band_gap_eV": 0.78, "stable_charges": [1, -1], "transition_levels": [{"charges": "+1/-1", "above_valence_band_eV": 0.24, "below_conduction_band_eV": 0.54}], "formation_energy_with_fermi_level_at_valence_band_top_eV": {"+1": 1.46, "-1": 1.94}, "formation_energy_with_fermi_level_in_mid_gap_eV": 1.55, "growth_for_these_energies": {"favours_the_defect": "most", "chemical_potentials_from_elements_at_0_K_eV": {"H": -0.71}, "in_equilibrium_with": ["H₂ gas at 1000 K and 1 bar"]}}, "structure": {"cell": {"a": 10.032, "b": 4.246, "c": 10.874}, "sites": [["Ba", "4c", 0.247, 0.25, 0.3262], ["Zn", "4c", 0.048, 0.25, 0.6172], ["Zn", "4c", 0.099, 0.25, 0.0505], ["As", "4c", 0.3504, 0.25, 0.0399], ["As", "4c", 0.4788, 0.25, 0.6595]], "relaxed_in": "r²SCAN", "starting_structure": "a measured one from the Crystallography Open Database"}, "ground_state": {"method": "r²SCAN", "program": "our DFT code", "energy_above_hull_meV_per_atom": 0, "magnetic_order": "none"}, "notes_on_the_results": {"notes": ["Charges from +1 to −1 were calculated, in a supercell of 60 atoms whose images lie 10.0 Å apart. There, at one mean-value k-point, away from Γ, VASP relaxed twelve defect structures with PBEsol, and then, with r²SCAN, the best at each charge that the defect held. A relaxation stops, often at its first step in the second functional, once it is predicted to gain under 4 meV more in the first or 8 meV in the second, and that gain is counted. One that runs out of steps may have up to 50 meV left. The size correction (after Kumagai and Oba) uses a static permittivity of 19 to 24 by axis, from our DFT code's perturbation theory with r²SCAN. That functional gives this crystal a direct gap of only 0.54 eV, so the permittivity is a rough one, from a coarse k-mesh that avoids the points of high symmetry.", "Aligned by the mean electrostatic potential, HSE06's valence-band top lies 0.17 eV below r²SCAN's, and its conduction-band bottom 0.10 eV above r²SCAN's, whose gap is 0.51 eV with the supercell's settings. Unless it is said below, a deep level stays put while those edges move, so its depth changes by that edge's shift.", "The level (+1/−1) takes more than one electron at once (negative U), and there the charge 0 lies 0.23 eV higher by a hydrogen-like estimate.", "At a charge of +1, it has 1 As at 1.51 Å. At a charge of −1, it has 1 Zn at 1.64 Å and 2 Ba at 2.39 Å.", "The remaining notes are on the crystal's structure and ground state.", "Learned potentials relaxed some other structures of this formula and put them higher, and DFT didn't calculate them, so one may still be lower.", "At its size, the gap in r²SCAN is typically 20 to 40% too narrow, by our tests, and can be under half the real one."]}, "run_times": {"this_property": ["Our DFT code, r²SCAN single point (20 atoms, 24 k-points): 17 s on 4 vCPUs (Intel Xeon 6975P-C).", "Our DFT code, HSE06 single point (20 atoms, 32 k-points): 1.8 min on 32 vCPUs (AMD EPYC).", "Our DFT code, r²SCAN single point with band energies (20 atoms, 63 k-points, bands at 4 k-points): 18 s on 4 vCPUs (AMD EPYC 9R45).", "Our DFT code, r²SCAN DFPT permittivity and Born charges with their ground state (20 atoms, 20 k-points): 46 s on one H100 GPU.", "Our DFT code, r²SCAN DFPT Γ-point phonons with their ground state (20 atoms, 20 k-points): 24 min on 16 vCPUs (AMD EPYC).", "pydefect, finite-size charge corrections, 12 runs: 2 to 3 s each on 4 vCPUs (AMD EPYC), summing to 33 s.", "Its runs, timed or not, include those on the perfect crystal, and any on an element, but not those behind its hull of competing phases."]}}